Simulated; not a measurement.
{"formula": "Y4RuGa12", "space_group": "Im-3m", "property": "optical response and colour of a metal", "method": {"name": "r²SCAN", "program": "dft", "known_error": "In our tests on 21 metals, its reflectance near 633 nm missed the measured one by 4 percentage points in the median, but by 19 to 28 in copper, TiN and AuAl₂, and in an earlier test by 38 in VN."}, "notes": ["The spectrum is that of independent particles, without local fields or spin–orbit coupling. The free electrons' damping isn't calculated, but taken as 0.1 eV. The transitions between bands are smeared by 0.1 eV, and their lifetimes, which would smooth peaks and dips, are left out.", "A reflectance is a flat surface's at normal incidence, and the colour is that of its mirror reflection in daylight. They and ε are means over polarisations. The film is free-standing and has that mean ε, and the sunlight is AM1.5G. The sphere is far smaller than the wavelength, and a value for a range is a mean over photon energy. The dip is the lowest clear local minimum from 390 to 750 nm, and its place is only rough.", "The lowest plasmon is taken as the first energy at which ε₁ rises through zero with an ε₂ under 2, or under 5 if that zero is sharp. The strongest peak of energy loss can lie far higher. Over 8 eV ε₁ often grazes zero, so the plasmon can be many eV wide, and another zero could have counted. Its energy hasn't been tested against measurement."], "structure": {"cell": {"a": 8.568}, "sites": [["Y", "8c", 0.25, 0.25, 0.25], ["Ru", "2a", 0, 0, 0], ["Ga", "12d", 0.25, 0, 0.5], ["Ga", "12e", 0.291, 0, 0]], "relaxed_in": "r²SCAN", "starting_structure": "a calculated one from the Alexandria database"}, "values": {"unscreened_plasma_energy_of_free_electrons_eV": 3.88, "lowest_plasmon_eV": 14.45, "interband_onset_eV": null, "reflectance_percent": {"450 nm": 57, "550 nm": 55, "633 nm": 59, "650 nm": 60}, "permittivity_at_633_nm": {"ε1": -5.3, "ε2": 20}, "dip_in_reflectance": {"wavelength_nm": 410, "reflectance_percent": 51}, "interband_ε2": {"0.5 eV": 114, "0.75 eV": 63, "1 eV": 28, "1.25 eV": 31, "1.5 eV": 37, "2 eV": 19, "3 eV": 16, "5 eV": 9.2}, "plasmonic_quality_−ε1/ε2_at_633_nm": 0.26, "colour_CIELAB": {"L*": 79, "a*": 3, "b*": 0, "C*": 3}, "sunlight_absorbed_by_an_opaque_piece_percent": 37, "daylight_through_a_10_nm_film_percent": 23, "absorption_of_a_small_sphere_in_water_um2_per_um3": {"400 to 700 nm": 14, "700 to 1350 nm": 4.3}, "mean_interband_ε2_from_800_to_2500_nm": 49}, "ground_state": {"method": "r²SCAN", "program": "dft", "energy_above_hull_meV_per_atom": 30, "magnetic_order": "none"}, "notes_on_the_results": {"notes": ["The mean ε₁ first rises through zero at 1.24 eV, but with an ε₂ of 31 that is too damped to count as a plasmon. The lowest zero that is sharp, or has little loss, is the plasmon at 14.45 eV.", "Up to 8 eV, the mean ε₂ of the transitions between bands has a local peak of 39 at 1.4 eV. It is already over 1 at 0.3 eV, the lowest energy that is looked at, so no onset is given. A clear window, in which it stays under 1 just above the plasmon, is looked for only where the plasmon lies under 5 eV.", "The absorption of a small sphere of it in water has no strong, clear peak between 0.5 and 5 eV, but rises to 56 μm² per μm³ by 5 eV. The sphere's plasmon needs ε₁ near −3.5 and a small ε₂."]}, "run_times": {"this_property": ["r²SCAN single point with independent-particle optics (17 atoms, 6×6×6 k-mesh, 226 bands, k·p interpolation between the k-points): 98 s on 4 vCPUs (AMD EPYC)."]}}